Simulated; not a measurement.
{"formula": "CsK(OH)I", "space_group": "P2_1/m", "property": "Bader charges", "method": {"name": "r²SCAN+rVV10, with Bader's analysis of the density", "program": "our DFT code", "known_error": "In our tests on over 100 crystals, our DFT code's and VASP's mean charges of an element differed by 0.01 e in the median, and by about 0.3 e at most, in perchlorates, where our DFT code's match a calculation with all the electrons."}, "notes": ["A Bader charge is not an oxidation state: in a salt it's usually smaller, and in an alloy it also counts how the atoms share the space.", "Our own script averages the atoms' charges, and gives any maximum of the density on a bond between two like atoms of a non-metal or metalloid to those atoms.", "The values leave out spin–orbit coupling.", "The remaining notes are on the crystal's structure and ground state.", "The gap in r²SCAN+rVV10 is typically 20 to 30% too narrow, by our tests.", "With spin–orbit coupling a gap in r²SCAN+rVV10 is usually too narrow, so it needn't be nearer the real one than the gap without."], "structure": {"cell": {"a": 7.391, "b": 4.462, "c": 9.351, "beta": 108.88}, "sites": [["Cs", "2e", 0.2006, 0.25, 0.3758], ["K", "2e", 0.1911, 0.25, 0.9739], ["O", "2e", 0.8277, 0.25, 0.8496], ["H", "2e", 0.6899, 0.25, 0.821], ["I", "2e", 0.6578, 0.25, 0.2652]], "relaxed_in": "r²SCAN+rVV10", "starting_structure": "a calculated one from the Open Quantum Materials Database"}, "values": {"mean_charges_e": {"Cs": 0.81, "K": 0.84, "O": -1.34, "H": 0.5, "I": -0.8}, "mean_basin_volumes_Å3": {"Cs": 40.1, "K": 21.4, "O": 20.9, "H": 4.1, "I": 58.1}}, "ground_state": {"method": "r²SCAN+rVV10", "program": "our DFT code", "energy_above_hull_meV_per_atom": 40, "magnetic_order": "none"}, "run_times": {"this_property": ["Our DFT code, r²SCAN+rVV10 single point with Bader charges (10 atoms, 140 k-points): 11 s on 16 vCPUs (Intel Xeon)."]}}